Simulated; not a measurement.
{"formula": "Ag5Ga3", "space_group": "Pmm2", "property": "plasma frequency and Fermi velocity", "method": {"name": "r²SCAN", "program": "The DFT code and BoltzTraP2 26.3.1", "known_error": "In our tests on 28 metals, its plasma frequencies missed the measured ones by 13% in the median and were mostly too high, most of all in the magnets Fe and FeSn, at 1.7 and 2.6 times the measured."}, "notes": ["BoltzTraP2 interpolated the bands from 4596 irreducible k-points. The sums over the Fermi surface are at 300 K, without spin–orbit coupling. The plasma frequency is Drude's, unscreened. All electrons are taken to have one mean free path λ, which isn't calculated. Correlations that make electrons heavier are left out."], "structure": {"cell": {"a": 2.868, "b": 5.762, "c": 8.238}, "sites": [["Ag", "1a", 0, 0, 0], ["Ag", "1a", 0, 0, 0.486], ["Ag", "1b", 0, 0.5, 0.4832], ["Ag", "2h", 0.5, 0.2495, 0.7431], ["Ga", "1b", 0, 0.5, 0.986], ["Ga", "2h", 0.5, 0.2529, 0.2363]], "relaxed_in": "r²SCAN", "starting_structure": "a calculated one from the Alexandria database"}, "values": {"plasma_frequency_eV": 7.26, "rms_fermi_velocity_1e5_m_per_s": 11.4, "resistivity_times_mean_free_path_1e-16_ohm_m2": 11.2, "lowest_plasma_frequency_eV": 6.84, "highest_plasma_frequency_eV": 7.73, "resistivity_times_mean_free_path_along_best_axis_1e-16_ohm_m2": 9.59, "resistivity_times_mean_free_path_along_worst_axis_1e-16_ohm_m2": 12.9}, "ground_state": {"method": "r²SCAN", "program": "dft", "energy_above_hull_meV_per_atom": 51, "magnetic_order": "none"}, "notes_on_the_results": {"notes": ["The plasma frequency is 7.73 eV along a, 7.19 along b and 6.84 along c, with a root mean square of 7.26. On their own k-mesh, these sums have 0.26 states per eV and atom at the Fermi level.", "The resistivity times λ is 9.59 × 10⁻¹⁶ Ω m² along a, 11.6 along b and 12.9 along c, with a harmonic mean of 11.2."]}, "run_times": {"this_property": ["r²SCAN single point with band energies (8 atoms, 336 k-points, bands at 108 k-points): 29 s on 4 vCPUs (AMD EPYC).", "r²SCAN single point with band energies, 12 runs (8 atoms, 336 k-points): from 16 s (bands at 276 k-points) to 33 s (bands at 1,149 k-points) on 16 vCPUs (AMD EPYC), summing to 4.3 min.", "BoltzTraP2, band interpolation and Boltzmann transport, 4 runs (8 atoms): from 9 s (4 bands, 108 irreducible k-points) to 33 s (5 bands, 1,686 irreducible k-points) on 4 vCPUs (AMD EPYC), summing to 71 s.", "BoltzTraP2, band interpolation and Boltzmann transport (8 atoms, 5 bands, 4,596 irreducible k-points): 68 s on 32 vCPUs (Intel Xeon).", "Together these used 1.9 vCPU-hours."]}}